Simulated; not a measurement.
{"formula": "CuGaTe2", "space_group": "I-42d", "property": "point defect", "of": {"defect": "Mg on Ga's site"}, "method": {"name": "HSE06 supercell at one k-point, with the atoms held where r²SCAN+rVV10 left them after a search in PBEsol, and corrected for its size", "program": "VASP 6.6.1, with our DFT code for the band gap and the permittivities, and pydefect 0.10.1 for the correction", "known_error": "Only two deep acceptors' levels were checked, which were 0.06 and 0.13 eV deeper than measured."}, "notes": ["Charges from +1 to −1 were calculated, in a supercell of 48 atoms whose images lie 11.2 Å apart. There, at one mean-value k-point, away from Γ, VASP relaxed six defect structures with PBEsol, and then, with r²SCAN+rVV10, the best at each charge that the defect held. A relaxation stops, often at its first step in the second functional, once it is predicted to gain under 4 meV more in the first or 8 meV in the second, and that gain is counted. One that runs out of steps may have up to 50 meV left. The size correction (after Kumagai and Oba) uses a static permittivity of 13.0 to 13.7 by axis.", "Only the nearest neighbours are listed, so longer bonds may be left out.", "A shallow level's depth isn't the hybrid's own, since the model takes its mass and permittivity from the study in r²SCAN.", "The remaining notes are on the crystal's structure and ground state.", "r²SCAN+rVV10 puts Cu's and Ag's filled d levels too high, so such a compound's gap is typically 0.6 to 1.1 eV too narrow, and can close.", "With spin–orbit coupling a gap in r²SCAN+rVV10 is usually too narrow, so it needn't be nearer the real one than the gap without."], "caution": "Some of these results are doubtful; see the notes after them.", "structure": {"cell": {"a": 5.998, "c": 11.964}, "sites": [["Cu", "4a", 0, 0, 0], ["Ga", "4b", 0, 0, 0.5], ["Te", "8d", 0.2383, 0.25, 0.125]], "relaxed_in": "r²SCAN+rVV10", "starting_structure": "a calculated one from the Materials Project"}, "values": {"host_band_gap_eV": 1.39, "stable_charges": [0, -1], "transition_levels": [{"charges": "0/-1", "above_valence_band_eV": 0.03, "below_conduction_band_eV": 1.37, "kind": "shallow acceptor"}]}, "ground_state": {"method": "r²SCAN+rVV10", "program": "our DFT code", "energy_above_hull_meV_per_atom": 0, "magnetic_order": "none"}, "notes_on_the_results": {"notes": ["VASP then ran HSE06 on two of the defect's structures and on the perfect cell, with the atoms held. Those are the states that were stable in r²SCAN or might become so, and the hybrid hasn't tested any other charge. The valence-band top is the perfect cell's highest level, moved by r²SCAN's step from its k-point to the true top, and the gap of 1.4 eV is HSE06's by our DFT code. These values leave out spin–orbit coupling, which narrows the ground state's gap by 0.19 eV.", "As the Fermi level rises through the gap, the defect's charge goes from 0 to −1. (0/−1) is shallow: no deeper state of its hole was found, and a hydrogen-like model with a calculated band mass of 0.34 free-electron masses binds it by roughly 0.026 eV. No positive state was found to be stable in the gap.", "Counting from the valence-band top, the study from r²SCAN+rVV10's energies, in the same gap, has (0/−1) shallow, about 0.026 eV from the valence-band top by a hydrogen-like model.", "At a charge of −1, it has 4 Te at 2.72 Å, where Ga had 4 Te at 2.64 Å.", "In HSE06 some of the charge is in a band at a charge of 0, so that state is left out.", "These further numbers aren't settled. A state at a charge of 0 isn't counted, since some of the charge is in a band. If it is counted, then by HSE06's own states, at 0 and −1, (0/−1) lies 0.10 eV above the valence-band top. The energy of so spread a hole depends on the cell. At its one k-point, the perfect crystal's highest filled level lies 0.17 eV below the valence-band top, and the hole gains up to 0.10 eV by exchange with itself.", "The remaining notes are on the crystal's structure and ground state.", "Learned potentials relaxed some other structures of this formula and put them higher, and DFT didn't calculate them, so one may still be lower."]}, "run_times": {"this_property": ["Our DFT code, r²SCAN single point, 2 runs (8 atoms): 7 s (75 k-points) and 12 s (200 k-points) on 4 vCPUs (AMD EPYC).", "Our DFT code, r²SCAN single point with band energies, 3 runs (8 atoms): from 9 s (147 k-points, bands at 3 k-points) to 21 s (147 k-points, bands at 70 k-points) on 4 vCPUs (AMD EPYC), summing to 39 s.", "Our DFT code, HSE06 single point with band energies (8 atoms, 75 k-points, bands at 2 k-points): 49 s on 16 vCPUs (AMD EPYC).", "Our DFT code, r²SCAN DFPT Γ-point phonons, permittivity and Born charges with their ground state (8 atoms, 147 k-points, further k-points of its own for the field's response): 54 s on 16 vCPUs (AMD EPYC).", "pydefect, finite-size charge corrections, 6 runs: 2 to 3 s each on 4 vCPUs, summing to 13 s.", "Its runs, timed or not, include those on the perfect crystal, and the semilocal search for the defect's structures."]}}